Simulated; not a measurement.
{"formula": "BaBPO5", "space_group": "P3_121", "property": "relaxed structure and formation energy", "method": {"name": "r²SCAN", "program": "dft", "known_error": "On oxides and halides in our tests, it missed measured formation enthalpies by 0.07 eV per atom and volumes by 1% on average. Its competing phases and elements may have used any of our builds. Put on one zero, their energies agreed within 0.13 meV per atom in nine of ten, but about one magnetic run in fifty ended in another state."}, "notes": ["A learned potential took the relaxation's first steps, and DFT finished it. No distortion of lower symmetry was looked for, except any that an order of spins or orbitals brings, so the crystal may be unstable against one.", "The hull is built from a list of measured and predicted phases of these elements, in the same method. Most of those were relaxed by a learned potential and then loosely by DFT, which in a few left the potential's cell as it was.", "A label such as O1 counts that element's sites, in the structure's order.", "Our list of phases has no other structure of this formula, so none was compared.", "The gap in r²SCAN is typically 20 to 30% too narrow, by our tests."], "structure": {"cell": {"a": 7.136, "c": 6.996}, "sites": [["Ba", "3a", 0.3939, 0, "1/3"], ["B", "3a", 0.9068, 0, "1/3"], ["P", "3b", 0.389, 0, "5/6"], ["O", "3b", 0.9596, 0, "5/6"], ["O", "6c", 0.1391, 0.3216, 0.0368], ["O", "6c", 0.1432, 0.5702, 0.2994]], "relaxed_in": "r²SCAN", "before_relaxation": {"source": "a calculated one from the Materials Project", "space_group": "P3_121", "cell": {"a": 7.229, "c": 7.063}, "sites": [["Ba", "3a", 0.3932, 0, "1/3"], ["B", "3a", 0.9071, 0, "1/3"], ["P", "3b", 0.3876, 0, "5/6"], ["O", "3b", 0.9604, 0, "5/6"], ["O", "6c", 0.1386, 0.3204, 0.0362], ["O", "6c", 0.1426, 0.568, 0.2991]]}}, "values": {"formation_energy_eV_per_atom": -2.907, "energy_above_hull_meV_per_atom": 0, "cohesive_energy_eV_per_atom": 6.13, "band_gap_eV": 6.4, "gap_is_direct": true, "least_direct_gap_eV": 6.4, "density_g_per_cm3": 4.18, "volume_Å3_per_atom": 12.86, "magnetic_order": "none", "dimensions_of_bonding": 3, "is_polar": false, "nearest_neighbours_Å": {"B–O": 1.44, "P–O": 1.5, "Ba–O": 2.68}, "neighbours": {"Ba": "10 O at 2.68 to 2.92 Å", "B": "4 O (2 at 1.44 and 2 at 1.52 Å)", "P": "4 O (2 at 1.50 and 2 at 1.59 Å)", "O1": "2 B at 1.44 Å (129° apart) and 2 Ba at 2.92 Å", "O2": "1 B at 1.52 Å, 1 P at 1.59 Å (B–O–P 126°) and 2 Ba at 2.91 and 2.92 Å", "O3": "1 P at 1.50 Å and 2 Ba at 2.68 and 2.82 Å"}, "lowest_mixture_of_other_formulas": [{"formula": "Ba3BP3O12", "space_group": "Ibca", "share_of_atoms": 0.731, "formation_energy_eV_per_atom": -2.968, "structure_is_from": "the Materials Project"}, {"formula": "BaB8O13", "space_group": "P4_122", "share_of_atoms": 0.211, "formation_energy_eV_per_atom": -2.699}, {"formula": "BPO4", "space_group": "I-4", "share_of_atoms": 0.058, "formation_energy_eV_per_atom": -2.48, "structure_is_from": "the Materials Project"}], "energy_above_that_mixture_meV_per_atom": -24}, "measured": ["Measured at an unlisted temperature: a = 7.109 Å and c = 6.989 Å (Shi et al., Journal of Solid State Chemistry, 1998; COD 1511442). The relaxed volume is 0.9% larger. In the measured cell, the relaxed fractional coordinates put every atom within 0.09 Å of its measured place.", "The measured first step of the 4f–5d absorption, at the band's low-energy edge, of dilute Eu²⁺ in this crystal is 3.42 eV (assessed by Dorenbos, Journal of Materials Chemistry C, 2023).", "The measured Stokes shift of dilute Eu²⁺ in this crystal is 0.16 eV (assessed by Dorenbos, Journal of Materials Chemistry C, 2023).", "The measured 5d–4f emission of dilute Eu²⁺ in this crystal is 3.26 eV, from the absorption and Stokes shift (assessed by Dorenbos, Journal of Materials Chemistry C, 2023).", "Measured: volume 12.75 Å³/atom (diffraction)."], "notes_on_the_results": {"notes": ["Through its 10 O, Ba shares edges with 4 Ba, 4 B and 2 P, and corners with 2 Ba and 4 P. Through its 4 O, B shares edges with 4 Ba, and corners with 2 B (B–O–B 129°) and 2 P. Through its 4 O, P shares edges with 2 Ba, and corners with 4 Ba and 2 B.", "The formation energy is relative to bcc Ba, α-rhombohedral B, black P (measured enthalpies usually start from red P or else from white P, which lies higher) and O₂ molecules.", "The relaxed crystal is itself among the listed phases, one from the Materials Project, and the Materials Project or the COD lists a sample in its space group.", "No moments survive from a start with parallel spins.", "The band gap is direct, at Γ."]}, "run_times": {"relaxation_and_ground_state": ["The learned potential PET-MAD, first guess at the structure, which DFT may not use (24 atoms): 17 s on 4 vCPUs (AMD EPYC).", "r²SCAN single point, 2 runs (24 atoms): 30 s (144 k-points) and 31 s (48 k-points, spin-polarised) on 4 vCPUs.", "r²SCAN relaxation (24 atoms, 48 k-points, 6 steps): 9 s on 16 vCPUs (AMD EPYC).", "r²SCAN single point with band energies (24 atoms, 48 k-points, bands at 39 k-points): 13 s on 16 vCPUs (AMD EPYC).", "r²SCAN single point with band energies (24 atoms, 48 k-points, bands at 3 k-points): 19 s on 4 vCPUs (Intel Xeon).", "Together these used 12 vCPU-minutes."]}}